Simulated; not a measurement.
{"film": "amorphous In–Ga oxide (In:Ga = 1:2)", "defect": "an oxygen vacancy", "method": "Plane-wave PAW DFT in VASP 6.6.1, with the potentials In_d, Ga_d_GW, Zn, O and H, at 450 eV, in a periodic amorphous cell of about 72 metal atoms, made self-consistent at the one k-point (¼, ¼, ¼). Each run begins with a rough one in PBEsol, which in a charged cell gives a BRMIX warning, as it starts from neutral atoms. Every run is a single point at a structure that r²SCAN relaxed in our DFT code, in a cell that a learned potential had quenched. A defect's structure is a minimum from a search about one site. It needn't be the lowest there, nor its charge the stable one. The cell has one defect for about 100 O, and a uniform background cancels any charge. Its O are matched to the perfect film's by the least movement, which also names any vacant site, and a distance from the defect is from the nearest of that site and its H. The O K edge is the absorption of X-rays by one O's 1s electron, in the dipole approximation, as the mean of three polarisations. The cell is made self-consistent, without spin, with a whole 1s electron or half of one taken from that O and from the cell, in the meta-GGA r²SCAN or LAK. With that density held, the empty levels are found at four special k-points. A line's energy is its level, plus the cost in total energy of the whole hole in the same functional, plus one constant for each method, which puts crystalline ZnO's highest peak at 537.6 eV, the median of seven published spectra, which span 1.1 eV. Lines are Gaussians, 1 eV wide at half height, and there are no vibrations or excitations of a second electron. Everything is for 528 to 548 eV. The edge is where the cross-section first reaches 0.25 Mb, the mean energy is weighted by it, and a peak is a maximum that stands out by 3% of the highest. An initial-state shift is the depth of r²SCAN's 1s level with no hole, less the mean in the perfect cell. For that, the levels of the half of the atoms that lie furthest from the defect are aligned with the perfect cell's. The O is the hydroxyl's, or at a vacancy the one within 4 Å whose level the vacancy changes most, up or down. It's compared with the O at the same site of the perfect film. A film's spectrum would be the mean over all its O. In, Ga and Zn count as bonded to O within 2.65, 2.35 and 2.5 Å, and to H within 2.45, 2.2 and 2.25, and H to O within 1.3.", "film's_making": "The film is modelled by 8 cubic, periodic and stoichiometric cells of 180 atoms, with no surface and no hydrogen of their own. A learned potential cooled each from a melt, at 10 K/ps from 1,900 to 700 K, at no pressure. r²SCAN relaxed the cells to zero pressure, though a cube keeps a shear stress of about 1 GPa, and aged them: it put a vacancy (neutral, and +2) or a proton at each O, or a hydride beside each metal atom, relaxed, undid that and relaxed again, and kept any form that was over 0.04 eV lower with no O–O or metal–metal bond. A wider search can still find lower ones. A sputtered or ALD film isn't made so, and its structure may differ.", "known_errors": "At three sites in r²SCAN with a whole hole, a 3×3×3 mesh in place of the four k-points changed the cross-section by 1% on average, and moved the edge and peaks by at most 0.1 eV, though a faint peak can come or go. No larger cell was tried, and no second code has repeated a spectrum.", "lab_check": "Six measured peaks of crystalline β-Ga₂O₃, In₂O₃ and Mg(OH)₂ were compared with our nearest ones. On the scale that we had fixed beforehand, from the highest peaks of ZnO and MgO, r²SCAN's with a whole hole were 1.0 eV off on average, or 30% of the peaks' spacing, which misses our bar of 15%. That matched different peaks of MgO, so after seeing the spectra we set the scale here on ZnO alone. On it the miss is 0.5 eV (15%) with a whole hole in either functional, which is no fresh test. Half a hole does as well on the oxides, but gives no separate first peak in the hydroxide. The heights weren't checked, and we found no measured spectrum of a film like these or of a defect.", "series": "O K edges: oxygen vacancies in amorphous In–Ga oxide (In:Ga = 1:2)", "cell": {"name": "cell 7, site 124", "atoms_with_no_defect": "In24 Ga48 O108", "side_Å": 13.11, "film's_density_g/cm³": 5.82}, "charge": "0", "metals_about_the_vacant_site_in_the_perfect_film": "In2Ga2", "atoms_within_4_Å_of_the_defect_or_described_below,_by_their_numbers_in_this_cell,_xyz_in_Å": "the vacant site: 0.00 0.00 0.00; O 102: -0.54 -0.19 -1.26; In 14: 0.36 -0.35 1.72; Ga 36: 1.31 1.01 -1.25; Ga 58: 0.30 -1.85 -0.96; In 11: -2.49 0.39 -0.54; O 128: 0.69 2.59 -0.34; O 121: -1.94 1.76 1.02; O 152: 1.83 -0.74 -2.02; O 91: 2.90 0.86 -0.24; O 82: 1.70 -2.59 0.00; O 110: -1.26 -2.86 -0.18; Ga 34: -0.70 3.13 0.73; O 112: -2.07 1.86 -1.96; In 19: -0.85 0.65 -3.28; O 171: -1.17 -0.69 3.22; O 104: 0.92 1.70 -2.93; O 88: 1.00 0.84 3.36; O 149: -3.45 -0.79 0.86; In 7: 3.50 -1.22 -0.72; Ga 59: -2.94 -2.52 0.58; O 111: 0.43 -3.22 -2.25", "O": "atom 102", "is": "the most changed O within 4 Å", "neighbours_(and_how_many_O_each_metal_has)": "Ga at 1.88 Å (5 O), In at 2.16 Å (5 O), In at 2.20 Å (5 O), Ga at 2.20 Å (5 O)", "from_the_defect_Å": 1.39, "in_the_perfect_film": "Ga at 1.91 Å (6 O), In at 2.09 Å (5 O), In at 2.23 Å (6 O)", "moved_from_there_Å": 1.37, "initial-state_shift_in_r²SCAN_eV": 0.69, "of_which_the_change_from_the_perfect_film_eV": 1.26, "absorption_in_the_perfect_film": {"cross-section_in_Mb_at_every_0.5_eV_from_528_eV": {"r²SCAN, whole hole": "0.00 0.00 0.00 0.00 0.01 0.05 0.12 0.26 0.46 0.63 0.70 0.75 0.84 0.89 0.82 0.75 0.81 0.77 0.65 0.55 0.48 0.49 0.55 0.61 0.64 0.66 0.61 0.51 0.45 0.42 0.38 0.33 0.35 0.41 0.44 0.46 0.47 0.48 0.46 0.43 0.39", "r²SCAN, half a hole": "0.00 0.00 0.00 0.01 0.03 0.09 0.18 0.31 0.47 0.60 0.70 0.76 0.77 0.86 0.93 0.97 1.00 0.88 0.77 0.66 0.58 0.60 0.65 0.71 0.81 0.84 0.73 0.65 0.59 0.53 0.45 0.41 0.43 0.45 0.48 0.51 0.54 0.55 0.53 0.49 0.47", "LAK, whole hole": "0.00 0.00 0.00 0.00 0.01 0.05 0.13 0.26 0.43 0.59 0.67 0.73 0.83 0.90 0.83 0.75 0.77 0.71 0.61 0.52 0.45 0.45 0.50 0.57 0.61 0.65 0.61 0.50 0.45 0.42 0.38 0.34 0.35 0.41 0.44 0.46 0.46 0.47 0.45 0.41 0.38"}, "peaks_in_eV_(and_Mb)": {"r²SCAN, whole hole": "534.4 (0.89), 536.1 (0.82), 540.5 (0.66), 546.5 (0.48)", "r²SCAN, half a hole": "535.8 (1.01), 540.3 (0.85), 546.4 (0.55)", "LAK, whole hole": "534.5 (0.90), 540.6 (0.65), 546.4 (0.47)"}, "edge_eV": {"r²SCAN, whole hole": 531.46, "r²SCAN, half a hole": 531.29, "LAK, whole hole": 531.47}, "mean_energy_eV": {"r²SCAN, whole hole": 538.77, "r²SCAN, half a hole": 538.92, "LAK, whole hole": 538.79}}, "absorption_with_the_defect": {"cross-section_in_Mb_at_every_0.5_eV_from_528_eV": {"r²SCAN, whole hole": "0.00 0.00 0.00 0.00 0.00 0.00 0.02 0.09 0.22 0.46 0.93 1.23 1.03 0.98 1.08 0.91 0.72 0.61 0.61 0.59 0.49 0.45 0.49 0.57 0.60 0.57 0.49 0.42 0.43 0.46 0.43 0.39 0.39 0.40 0.37 0.33 0.34 0.36 0.35 0.34 0.36", "r²SCAN, half a hole": "0.00 0.00 0.00 0.00 0.00 0.01 0.06 0.15 0.27 0.52 0.89 1.03 1.00 1.15 1.24 1.11 0.94 0.87 0.79 0.65 0.57 0.58 0.65 0.72 0.73 0.68 0.58 0.55 0.56 0.53 0.48 0.47 0.48 0.47 0.42 0.40 0.42 0.40 0.37 0.38 0.42", "LAK, whole hole": "0.00 0.00 0.00 0.00 0.00 0.00 0.03 0.11 0.24 0.50 0.95 1.15 0.96 0.99 1.06 0.86 0.68 0.57 0.56 0.55 0.47 0.44 0.49 0.56 0.58 0.55 0.48 0.42 0.42 0.43 0.40 0.38 0.38 0.39 0.36 0.32 0.33 0.35 0.34 0.34 0.36"}, "peaks_in_eV_(and_Mb)": {"r²SCAN, whole hole": "533.5 (1.23), 534.9 (1.08), 540.0 (0.60), 542.4 (0.46)", "r²SCAN, half a hole": "534.9 (1.25), 539.8 (0.74)", "LAK, whole hole": "533.4 (1.16), 534.9 (1.08), 539.9 (0.58)"}, "edge_eV": {"r²SCAN, whole hole": 532.09, "r²SCAN, half a hole": 531.92, "LAK, whole hole": 532.02}, "mean_energy_eV": {"r²SCAN, whole hole": 538.44, "r²SCAN, half a hole": 538.57, "LAK, whole hole": 538.42}}, "change_from_the_perfect_film_eV": {"edge": {"r²SCAN, whole hole": 0.63, "r²SCAN, half a hole": 0.63, "LAK, whole hole": 0.55}, "mean energy": {"r²SCAN, whole hole": -0.33, "r²SCAN, half a hole": -0.35, "LAK, whole hole": -0.37}}, "run_times": ["r²SCAN ground state, with core levels and field gradients, in VASP, 2 runs (179 to 180 atoms): 566 to 721 s each on 16 vCPUs (AMD EPYC, Intel Xeon).", "r²SCAN single point with a core hole, and its absorption at that density, in VASP, 2 runs (179 to 180 atoms): 1,939 to 3,393 s each on 16 vCPUs (AMD EPYC, Intel Xeon).", "r²SCAN single point with half a core hole, and its absorption at that density, in VASP, 2 runs (179 to 180 atoms): 2,069 to 2,636 s each on 16 vCPUs (AMD EPYC, Intel Xeon).", "LAK single point with a core hole, and its absorption at that density, in VASP, 2 runs (179 to 180 atoms): 2,276 to 2,922 s each on 16 vCPUs (AMD EPYC).", "LAK ground state, with core levels and field gradients, in VASP, 2 runs (179 to 180 atoms): 756 to 935 s each on 16 vCPUs (Intel Xeon)."]}